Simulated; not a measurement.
{"formula": "Sc2S3", "space_group": "Fddd", "property": "point defect", "of": {"defect": "Zn on Sc's site", "site": ["Sc", "16g", 0.125, 0.125, 0.0414]}, "method": {"name": "r²SCAN supercell at one k-point, searched from several starting structures in PBEsol, corrected for its size, and set against HSE06's band edges", "program": "VASP 6.6.1, with our DFT code for the band edges and the permittivity, and pydefect 0.10.1 for the correction", "known_error": "Twenty-four acceptors' levels were 0.26 eV from measured ones on average, and mostly too deep; formation energies were 0.5 eV off for Schottky and Frenkel pairs, nearly all in halides, and a like calculation of neutral oxygen vacancies was 0.8 eV off."}, "notes": ["Charges from +1 to −1 were calculated, in a supercell of 60 atoms whose images lie 10.4 Å apart. There, at one mean-value k-point, away from Γ, VASP relaxed nine defect structures with PBEsol, and then, with r²SCAN, the best at each charge that the defect held. A relaxation stops, often at its first step in the second functional, once it is predicted to gain under 4 meV more in the first or 8 meV in the second, and that gain is counted. One that runs out of steps may have up to 50 meV left. The size correction (after Kumagai and Oba) uses a static permittivity of 19 to 20 by axis. Of two sites it is on the one that is lowest at a charge of −1, by 0.09 eV in PBEsol. Its other charges were started only there, and on another site its levels may differ.", "This Zn has no valence electron left to give once the defect's charge is −1, so at +1 the further holes are on the host's atoms, some of which may have formed a new bond. Only the nearest neighbours are listed, so longer bonds may be left out.", "The remaining notes are on the crystal's structure and ground state.", "The gap in r²SCAN is typically 20 to 30% too narrow, by our tests."], "caution": "Some of these results are doubtful; see the notes after them.", "values": {"host_band_gap_eV": 1.99, "stable_charges": [1, -1], "further_charges_may_be_stable": true, "transition_levels": [{"charges": "+1/-1", "above_valence_band_eV": 0.36, "below_conduction_band_eV": 1.63}], "formation_energy_with_fermi_level_at_valence_band_top_eV": {"+1": 1.43, "-1": 2.15}, "formation_energy_with_fermi_level_in_mid_gap_eV": 1.16, "growth_for_these_energies": {"favours_the_defect": "most", "chemical_potentials_from_elements_at_0_K_eV": {"Zn": -1.96, "Sc": -5.49}, "in_equilibrium_with": ["elemental S", "solid ZnS from the Materials Project"]}}, "structure": {"origin_choice": 2, "cell": {"a": 7.414, "b": 10.418, "c": 22.121}, "sites": [["Sc", "16g", 0.125, 0.125, 0.0414], ["Sc", "16g", 0.125, 0.125, 0.3775], ["S", "16e", 0.3654, 0.125, 0.125], ["S", "32h", 0.1166, 0.3702, 0.2056]], "relaxed_in": "r²SCAN", "starting_structure": "a calculated one from the Materials Project"}, "ground_state": {"method": "r²SCAN", "program": "our DFT code", "energy_above_hull_meV_per_atom": 0, "magnetic_order": "none"}, "notes_on_the_results": {"notes": ["Aligned by the mean electrostatic potential, HSE06's valence-band top lies 0.31 eV below r²SCAN's, and its conduction-band bottom 0.29 eV above r²SCAN's, whose gap is 1.39 eV with the supercell's settings. Unless it is said below, a deep level stays put while those edges move, so its depth changes by that edge's shift.", "The level (+1/−1) takes more than one electron at once, but there the charge 0 lies 0.07 eV higher with its hole self-trapped (and its self-interaction taken out), so near that a negative U isn't shown.", "At a charge of −1, it has 4 S at 2.40 Å, where Sc had 6 S at 2.56 to 2.61 Å (of which 2 S are now 3.08 Å away), and lies 0.5 Å off the site. At a charge of +1, it has 4 S at 2.26 to 2.42 Å, where Sc had 6 S at 2.56 to 2.61 Å (of which 2 S are now 3.08 to 3.64 Å away), and lies 1.1 Å off the site, and one S atom has moved 1.0 Å towards the defect's site.", "The following capture's numbers are only for information, and aren't settled, since one of its two states is never stable. At a charge of 0 the defect can capture an electron from the conduction-band bottom, which frees 1.70 eV. The atoms then move, by 4.8 amu^½ Å in mass-weighted distance, and give 0.57 eV to phonons, so the emission peaks at 1.13 eV. Of that relaxation, 0.17 eV is the correction for the cell's size, mostly for the ions' polarisation beyond it. The motion and its forces are only those within the cell. By the forces that set off that motion, the phonons' mean energy is 30 meV, and so the Huang–Rhys factor is 19. That makes the band 0.31 eV wide at half its height in the cold, and 0.42 eV at 300 K. The two states' parabolas cross 0.56 eV up, which is the classical barrier to capture without light. Any error in HSE06's gap passes into these energies. This capture is at the level (0/−1), 0.30 eV above the valence-band top and 1.70 eV below the conduction-band bottom. That isn't among the levels above, since the state at a charge of 0 misses being stable by 0.07 eV where it comes nearest. In that state the hole traps itself. It is shared by two S, which close from 3.55 to 3.21 Å and hold 41% and 24% of its orbital.", "With the Fermi level at the valence-band top, the formation energy is 1.86 eV at a charge of 0. By these runs that charge is never stable."]}, "run_times": {"this_property": ["Our DFT code, r²SCAN single point (20 atoms, 24 k-points): 10 s on 4 vCPUs (AMD EPYC).", "Our DFT code, HSE06 single point (20 atoms, 48 k-points): 1.7 min on 32 vCPUs (AMD EPYC).", "Our DFT code, r²SCAN single point with band energies (20 atoms, 63 k-points, bands at 4 k-points): 13 s on 4 vCPUs (AMD EPYC).", "Our DFT code, r²SCAN DFPT Γ-point phonons, permittivity and Born charges with their ground state (20 atoms, 48 k-points, further k-points of its own for the field's response): 70 s on 16 vCPUs (AMD EPYC).", "pydefect, finite-size charge corrections, 14 runs: 2 to 5 s each on 4 vCPUs (AMD EPYC), summing to 39 s.", "Its runs, timed or not, include those on the perfect crystal, and any on an element, but not those behind its hull of competing phases."]}}